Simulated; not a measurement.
{"formula": "NaGdTe2", "space_group": "R-3m", "property": "magnetic ordering temperature, exchange couplings and magnons", "method": {"name": "r²SCAN+rVV10 fit to collinear orders' energies, with a classical Monte Carlo", "program": "The DFT code and UppASD 6.0.2", "known_error": "Our tests had too few crystals with such spins to give its error."}, "notes": ["These values belong to the calculated collinear order, which may well not be the real one, and another order would have others.", "The couplings are from the energies of collinear orders, with the relaxed crystal held. 16 runs were made, in cells of up to 16 atoms. The k-meshes have 20 to 49 points.", "The model leaves out anisotropy, which can hold a collinear order against a small gain.", "The Curie–Weiss temperature is much rougher than an ordering temperature, and can have the wrong sign where couplings compete.", "A coupling's neighbours are the number of such pairs that an atom of its first site has, on average.", "With the same couplings, quantum spins S would have mean-field and Curie–Weiss temperatures (S + 1)/S times as large as these classical ones.", "The model leaves out the spins' dipolar energy, which matters where they order at a few kelvin.", "The values leave out spin–orbit coupling.", "The remaining notes are on the crystal's structure and ground state.", "The gap in r²SCAN+rVV10 is typically 20 to 30% too narrow, by our tests.", "With spin–orbit coupling a gap in r²SCAN+rVV10 is usually too narrow, so it needn't be nearer the real one than the gap without.", "r²SCAN+rVV10 can choose the wrong magnetic order, or give one to a crystal that really has none."], "caution": "Some of these results are doubtful; see the notes after them.", "values": {"neel_temperature_K": null, "mean_field_temperature_K": null, "curie_weiss_temperature_K": -8.5, "model_keeps_the_order": false, "magnon_bandwidth_meV": null, "mean_spins_with_what_they_induce_μB": {"Gd": 7.0}, "chief_couplings": [{"pair": "Gd–Gd", "distance_Å": 4.44, "neighbours": 6, "spins": "67% opposed", "J_meV": -0.23}, {"pair": "Gd–Gd", "distance_Å": 8.88, "neighbours": 6, "spins": "parallel", "J_meV": -0.09}, {"pair": "Gd–Gd", "distance_Å": 9.01, "neighbours": 6, "spins": "opposed", "J_meV": -0.04}]}, "structure": {"cell": {"a": 4.438, "c": 22.241}, "sites": [["Na", "3a", 0, 0, 0], ["Gd", "3b", 0, 0, 0.5], ["Te", "6c", 0, 0, 0.2459]], "relaxed_in": "r²SCAN+rVV10", "starting_structure": "a calculated one from the Alexandria database"}, "ground_state": {"method": "r²SCAN+rVV10", "program": "dft", "energy_above_hull_meV_per_atom": 0, "magnetic_order": "antiferromagnetic"}, "notes_on_the_results": {"notes": ["They are fitted to E = −Σ J e·e over pairs of unit vectors, so a positive J favours parallel spins. There are 5 couplings, out to 9.0 Å, which take in those of longer bonds. Of the couplings, 2 are too small to tell from none, and taken as none. The fit misses the energies by 0.07 meV per spin, where those energies span 1.5 meV per spin. So large a misfit could hide weak couplings that matter, so the results are rough. One of the orders lies 0.31 meV per spin below the calculated order.", "All of one atom's couplings add up to: Gd +0.13 meV. In such a sum each counts as positive where it favours this order. In the model, parallel spins lie 1.2 meV per spin above this order, with the structure held.", "Cooled in UppASD, the model ends in a spiral or canted state, 0.43 meV per spin below this order. That gain is 86.7% of the cooled state's energy. In that state the Gd–Gd pairs at 4.44 Å that are parallel in this order have a mean cosine of −0.38, and the Gd–Gd pairs at 8.88 Å that are parallel in this order have a mean cosine of −0.49.", "In a classical Monte Carlo (UppASD) the cooled state orders at 1.9 K, against 3.8 K in mean field. Since that state isn't the collinear order that was calculated, neither of its temperatures is given as a value. In one direction its order has next to no stiffness, since its layers or chains are hardly coupled or since couplings cancel, and a lone layer or chain of such spins never quite orders. So the Monte Carlo's figure is only an estimate: the temperature at which the order spreads across the finite sample that was simulated, or across one of its layers. Whether and where the real crystal orders would depend on its anisotropy and on quantum fluctuations, which are left out."]}, "run_times": {"this_property": ["r²SCAN+rVV10 single point, 8 runs (spin-polarised): from 6 s (8 atoms, 36 k-points) to 20 s (16 atoms, 20 k-points) on 4 vCPUs, summing to 92 s.", "r²SCAN+rVV10 single point, 8 runs (16 atoms, spin-polarised): from 6 s (3×3×3 k-mesh) to 17 s (24 k-points) on 16 vCPUs, summing to 68 s.", "UppASD, classical Heisenberg Monte Carlo temperature scan with the model's ground state (2 spins and 18 couplings per cell, supercells of some thousands of spins): 30 s on 16 vCPUs (AMD EPYC).", "Together these used 32 vCPU-minutes."]}}